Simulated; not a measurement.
{"material": "amorphous Hf₆₈Zr₁₉Ti₇Sr₆ oxide", "family": "amorphous high-κ oxides", "design": {"base": "Hf", "second": "Zr", "second_percent": 19, "third": "Sr", "third_percent": 6, "fourth": "Ti", "fourth_percent": 7, "nitrogen": 0}, "nominal_atomic_percent": {"Hf": 23.13, "O": 65.99, "Sr": 2.04, "Ti": 2.38, "Zr": 6.46}, "method": "One cell of this glass, which learned potentials quenched from the melt and DFT then relaxed. One cell's values scatter about the glass's. Springs kept the hot anions from pairing. So fast a quench leaves more disorder than a real glass has, and the composition may really crystallise or unmix. VASP then calculated the cells in r²SCAN+rVV10 at one k-point, without spin. A cell counts as relaxed if no force is over 0.15 eV/Å. A learned potential proposes how the ions follow a strain or a field, and directions in which it slides are pinned. That can leave one cell's modulus a fifth too high. The moduli are Voigt's averages, an upper bound. Neighbours are counted within 1.32 times the cation's usual distance to its three nearest anions, and their means are over the cations. The mean bond length averages each kind of bond's median. The formation energy is from the elements' crystals and molecules, whose runs had their own cutoff and k-meshes, with no correction. The electrons' responses are plain r²SCAN's. The spectrum is of independent electrons on a finer mesh, with the empty bands raised by HSE06's shift. Tauc's line is fitted where α is 30,000 to 200,000 per cm, and no gap is given where it ends well below the cells' lowest transitions. The index is at 633 nm, from ε∞ in a finite field, with that spectrum's dispersion.", "check_against_measurements": {"summary": "Against measurements on dense films and bulk glasses of oxides and oxynitrides, this method's mean error, and its root-mean-square error in a change, were: density 1% low and 5% (45 cases); Young's modulus 18% low and 21% (29 cases); index 1% high and 3% (34 cases); dielectric constant κ 3% low and 37% (76 cases); Tauc gap 13% low and 23% (31 cases, and 1 with no value). Over amorphous materials of all sorts, they were 1% high and 2% for 50 bond lengths, and 1% high and 13% for 53 coordination numbers. No formation energy or thermal conductivity was compared.", "properties": {"density": {"bar": "met", "least_change_taken_as_resolved": "12%"}, "Young's modulus": {"bar": "missed, with an error in a change of 21% (23% among films), against a bar of 11% and 64% for predicting no change", "least_change_taken_as_resolved": "26%"}, "refractive index": {"bar": "missed, with an error in a change of 4.1% among films, against a bar of 3.5% and 19% for predicting no change", "least_change_taken_as_resolved": "7%"}, "dielectric constant κ": {"bar": "missed, with an error in a change of 37% (45% among films), against a bar of 15% and 90% for predicting no change", "least_change_taken_as_resolved": "57%"}, "Tauc gap": {"bar": "missed, with an error in a change of 23%, against a bar of 9% and 39% for predicting no change", "least_change_taken_as_resolved": "26%"}, "mean bond length": {"bar": "missed, with an error in a change of 2.7% among films, against a bar of 2% and 22% for predicting no change", "least_change_taken_as_resolved": "4%"}, "mean coordination number": {"bar": "missed, with an error in a change of 13% (15% among films), against a bar of 10% and 69% for predicting no change", "least_change_taken_as_resolved": "17%"}}}, "atoms_in_the_cell": {"Hf": 23, "O": 66, "Sr": 2, "Ti": 3, "Zr": 6}, "density_g_per_cm3": 7.952, "youngs_modulus_gpa": 117.011, "mean_coordination": 6.353, "mean_bond_length_angstrom": 2.143, "formation_energy_ev_per_atom": -3.665, "bulk_modulus_gpa": 120.583, "shear_modulus_gpa": 43.717, "failures": [], "structure_from_the_learned_potential": {"cubic_cell_side_angstrom": 10.816, "positions_angstrom": {"Hf": [[3.252, 2.951, 4.743], [0.137, 0.036, 8.021], [0.901, 2.532, 0.039], [9.717, 6.276, 7.161], [5.88, 1.571, 6.219], [2.017, 0.064, 5.107], [9.206, 2.226, 2.265], [10.692, 4.318, 4.754], [10.203, 9.402, 5.129], [4.431, 5.669, 3.387], [8.958, 1.278, 5.582], [7.552, 9.411, 2.748], [6.362, 8.461, 10.621], [9.053, 10.471, 10.753], [7.22, 6.364, 4.958], [1.22, 10.557, 2.006], [4.502, 10.607, 2.852], [7.545, 9.101, 7.694], [3.751, 4.632, 10.666], [3.727, 7.54, 8.699], [5.146, 8.901, 5.685], [0.643, 5.443, 1.445], [0.407, 7.907, 10.193]], "O": [[0.872, 9.419, 3.714], [2.539, 0.8, 3.263], [10.335, 7.556, 5.728], [10.167, 1.816, 7.289], [8.323, 7.298, 8.208], [8.89, 5.342, 5.362], [10.209, 3.755, 1.252], [5.741, 9.226, 1.64], [2.203, 8.821, 9.534], [3.134, 1.326, 6.22], [3.2, 5.071, 4.872], [5.604, 1.16, 1.785], [10.434, 1.112, 9.792], [0.424, 4.937, 6.567], [4.692, 0.122, 10.066], [7.677, 1.936, 7.13], [2.166, 0.92, 0.369], [3.733, 8.64, 7.055], [3.532, 9.622, 4.623], [5.08, 3.419, 5.777], [7.559, 3.237, 1.913], [4.178, 5.9, 1.354], [4.777, 5.384, 8.861], [6.373, 5.119, 3.521], [2.861, 6.255, 7.301], [7.136, 8.161, 5.931], [1.058, 9.693, 6.538], [0.313, 6.671, 8.524], [6.067, 10.406, 6.767], [3.473, 7.464, 3.155], [7.871, 7.524, 3.381], [4.353, 7.991, 10.633], [2.848, 3.667, 7.076], [8.517, 0.34, 1.83], [9.501, 2.771, 4.166], [7.189, 1.847, 4.604], [0.338, 5.634, 3.364], [0.04, 0.636, 5.076], [6.493, 5.536, 6.818], [6.854, 6.508, 10.621], [0.031, 9.542, 0.738], [5.063, 3.266, 0.323], [4.779, 1.381, 4.297], [5.831, 8.027, 8.564], [9.157, 10.229, 6.858], [5.003, 1.981, 8.22], [8.642, 10.319, 4.305], [7.414, 9.939, 9.549], [2.405, 5.992, 9.813], [1.609, 7.293, 1.121], [1.329, 3.025, 4.548], [10.135, 9.367, 9.161], [7.007, 3.563, 9.362], [10.157, 6.469, 0.369], [2.027, 4.064, 0.954], [3.056, 9.682, 1.426], [0.074, 3.67, 9.348], [8.053, 1.521, 10.299], [2.6, 3.181, 9.492], [8.168, 8.777, 0.855], [4.164, 3.627, 3.028], [2.152, 0.581, 8.607], [5.05, 6.8, 5.151], [0.165, 1.416, 1.698], [8.814, 4.715, 8.161], [5.969, 9.806, 3.998]], "Sr": [[2.044, 7.418, 5.283], [8.095, 5.718, 1.614]], "Ti": [[3.014, 10.464, 10.202], [3.204, 2.062, 8.02], [3.333, 7.727, 1.389]], "Zr": [[5.986, 2.687, 3.052], [4.488, 5.162, 6.654], [1.525, 4.848, 8.33], [6.02, 1.856, 10.241], [6.974, 5.561, 8.812], [8.954, 2.759, 8.759]]}}, "structure_relaxed_by_dft": {"cubic_cell_side_angstrom": 10.797, "positions_angstrom": {"Hf": [[3.24, 2.938, 4.713], [0.132, 0.03, 8.014], [0.909, 2.532, 0.035], [9.694, 6.267, 7.158], [5.856, 1.563, 6.222], [2.008, 0.067, 5.105], [9.189, 2.219, 2.241], [10.663, 4.297, 4.753], [10.179, 9.376, 5.119], [4.419, 5.654, 3.368], [8.933, 1.269, 5.572], [7.539, 9.401, 2.744], [6.347, 8.463, 10.598], [9.046, 10.451, 10.74], [7.208, 6.346, 4.946], [1.226, 10.549, 2.009], [4.494, 10.602, 2.846], [7.526, 9.103, 7.675], [3.748, 4.62, 10.639], [3.715, 7.531, 8.679], [5.13, 8.874, 5.654], [0.628, 5.431, 1.453], [0.393, 7.889, 10.176]], "O": [[0.875, 9.409, 3.71], [2.533, 0.826, 3.267], [10.324, 7.527, 5.718], [10.156, 1.807, 7.266], [8.305, 7.293, 8.195], [8.874, 5.325, 5.353], [10.193, 3.754, 1.245], [5.728, 9.212, 1.639], [2.177, 8.807, 9.5], [3.178, 1.313, 6.209], [3.186, 5.055, 4.854], [5.617, 1.162, 1.776], [10.428, 1.102, 9.772], [0.42, 4.918, 6.561], [4.677, 0.137, 10.043], [7.653, 1.913, 7.14], [2.17, 0.916, 0.367], [3.719, 8.627, 7.035], [3.522, 9.614, 4.6], [5.071, 3.407, 5.744], [7.548, 3.24, 1.9], [4.183, 5.908, 1.335], [4.774, 5.368, 8.851], [6.363, 5.104, 3.51], [2.862, 6.24, 7.279], [7.116, 8.138, 5.927], [1.047, 9.677, 6.522], [0.316, 6.654, 8.509], [6.047, 10.375, 6.75], [3.446, 7.444, 3.151], [7.878, 7.514, 3.382], [4.328, 8.033, 10.604], [2.846, 3.647, 7.062], [8.519, 0.32, 1.849], [9.484, 2.758, 4.143], [7.176, 1.859, 4.614], [0.369, 5.619, 3.38], [0.027, 0.622, 5.058], [6.477, 5.531, 6.799], [6.823, 6.507, 10.607], [0.045, 9.526, 0.737], [5.059, 3.267, 0.343], [4.783, 1.378, 4.274], [5.822, 8.011, 8.551], [9.149, 10.206, 6.853], [5.009, 1.99, 8.211], [8.602, 10.297, 4.322], [7.395, 9.947, 9.532], [2.423, 5.995, 9.784], [1.603, 7.266, 1.111], [1.315, 2.987, 4.595], [10.096, 9.342, 9.149], [7.006, 3.556, 9.372], [10.128, 6.454, 0.358], [2.023, 4.075, 0.951], [3.048, 9.672, 1.44], [0.077, 3.667, 9.335], [8.069, 1.529, 10.332], [2.606, 3.177, 9.484], [8.153, 8.761, 0.847], [4.149, 3.625, 3.002], [2.148, 0.582, 8.587], [5.04, 6.786, 5.12], [0.169, 1.418, 1.681], [8.791, 4.707, 8.142], [5.957, 9.789, 3.991]], "Sr": [[2.028, 7.385, 5.27], [8.081, 5.715, 1.599]], "Ti": [[3.007, 10.431, 10.186], [3.209, 2.051, 8.01], [3.32, 7.713, 1.384]], "Zr": [[5.987, 2.705, 3.059], [4.478, 5.145, 6.632], [1.521, 4.839, 8.307], [6.029, 1.854, 10.258], [6.957, 5.562, 8.798], [8.93, 2.753, 8.742]]}}, "run_times": ["melt and quench on the learned potential PET-MAD-S 1.6 (with VASP's single points, to correct its pressure), 6 runs (97 to 100 atoms): 6,597 to 13,693 s each on 4 vCPUs (AMD EPYC).", "r²SCAN+rVV10 relaxation in VASP, 6 runs (97 to 100 atoms): 328 to 9,647 s each on 16 vCPUs (AMD EPYC, Intel Xeon).", "r²SCAN response to a field in VASP, 4 runs (97 to 100 atoms): 1,720 to 2,522 s each on 16 vCPUs (AMD EPYC).", "r²SCAN+rVV10 force constants in VASP, 4 runs (97 to 100 atoms): 909 to 2,985 s each on 16 vCPUs (AMD EPYC).", "r²SCAN+rVV10 elastic constants in VASP, 6 runs (97 to 100 atoms): 1,239 to 1,744 s each on 16 vCPUs (AMD EPYC, Intel Xeon).", "HSE06 levels in VASP, 4 runs (97 to 100 atoms): 258 to 349 s each on 16 vCPUs (AMD EPYC, Intel Xeon).", "r²SCAN optical spectrum in VASP, 4 runs (97 to 100 atoms): 726 to 1,296 s each on 16 vCPUs (AMD EPYC)."]}